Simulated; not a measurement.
{"formula": "ScB2", "space_group": "P6/mmm", "property": "the elastic constants, and the bulk, shear and Young's moduli, in a hybrid", "method": {"name": "small strains in a hybrid, starting from the crystal as relaxed in r²SCAN0", "program": "dft", "run_in": "r²SCAN0", "as_run": ["The DFT code strained the relaxed crystal in r²SCAN0. Its stresses are corrected for a coarse k-mesh by runs of r²SCAN. r²SCAN has next to no gap there, so that correction is rough. With unscreened exchange a metal's shear constants may be further off."], "in_general": "The crystal is strained slightly along each independent direction, in the hybrid that relaxed it and its own magnetic order. Each cell's atoms are relaxed on a coarse k-mesh, and r²SCAN's change of stress on a fine one corrects for that, except in a magnetic or correlated insulator, or where a strain nearly closes r²SCAN's gap. The moduli are Hill's means at 0 K. The DFT code relaxes the crystal and each strained cell's atoms, and gives the stresses. Our own scripts combine them and fit the constants."}, "caution": "Some of these results are doubtful; see the notes after them.", "structure": {"cell": {"a": 3.137, "c": 3.513}, "sites": [["Sc", "1a", 0, 0, 0], ["B", "2d", "1/3", "2/3", 0.5]], "relaxed_in": "r²SCAN0", "starting_structure": "a measured one from the Crystallography Open Database"}, "values": {"bulk_modulus_in_GPa": 204, "shear_modulus_in_GPa": 216, "Young's_modulus_in_GPa": 479}, "notes_on_the_results": {"notes": ["The DFT code strained the relaxed crystal in r²SCAN0. Its stresses are corrected for a coarse k-mesh by runs of r²SCAN. r²SCAN has next to no gap there, so that correction is rough. With unscreened exchange a metal's shear constants may be further off.", "Elastic constants in GPa (atoms relaxed under strains of about 2%, x along a and y in the plane of a and b): C₁₁ = 538, C₁₂ = 53.4, C₁₃ = 59.4, C₃₃ = 426, C₄₄ = 200.", "A polycrystal, by Hill's mean: bulk modulus 204 GPa, shear modulus 216 GPa, Young's modulus 479 GPa, Poisson's ratio 0.11.", "With 1,210 k-points on the coarse mesh in place of 900, the bulk and shear moduli are 204 and 218 GPa, and single strains' stiffnesses move by up to 3%.", "Held at the hybrid's lattice and not its own, and with its atoms relaxed, r²SCAN gives a bulk modulus of 202 GPa and a shear modulus of 208 GPa."], "on_the_method": {"caveats": ["With 1,210 k-points on the coarse mesh in place of 900, the bulk and shear moduli are 204 and 218 GPa, and single strains' stiffnesses move by up to 3%."]}}, "run_times": {"this_calculation": ["r²SCAN relaxation in a fixed cell for the elastic constants, 5 runs (3 atoms, 11,109 k-points): from 2 s (1 step) to 28 s (3 steps) on 16 vCPUs, summing to 55 s.", "r²SCAN0 relaxation in a fixed cell for the elastic constants, 4 runs (3 atoms, 900 k-points): from 25 s (1 step) to 2.2 min (3 steps) on 16 vCPUs, summing to 5.5 min.", "r²SCAN single point for the elastic constants, 10 runs (3 atoms): from 2 s (900 k-points) to 6 s (11,109 k-points) on 4 vCPUs, summing to 33 s.", "r²SCAN single point for the elastic constants, 2 runs (3 atoms, 11,109 k-points): 7 to 12 s each on 16 vCPUs (AMD EPYC).", "r²SCAN0 single point for the elastic constants, 4 runs (3 atoms, 1,210 k-points): 27 to 84 s each on 16 vCPUs, summing to 3.4 min.", "Together these used 2.7 vCPU-hours."]}}